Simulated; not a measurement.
{"material": "amorphous Ba₂Y₂O₅ on InP", "family": "amorphous insulators on silicon, germanium and other cubic channels", "design": {"channel": "InP", "host": "Y", "guest": "Ba", "share": 0.5, "nitrogen": 0}, "what": "one periodic stack of amorphous Ba₂Y₂O₅ and InP(001), with two interfaces", "formula": "Ba28In48Y28O82P40", "method": "A stack is periodic, with two abrupt interfaces on InP(001), and has no native oxide, interlayer, hydrogen or fixed charge. Both of the channel's faces end in In. The insulator has just enough extra anions to take the electrons of the faces' cut bonds. The insulator was melted and quenched between the faces by the learned potential PET-MAD, with every mass set to 25 u, under restraints that keep the channel whole, its back bonds free of anions, the anions apart and the film unpolarised. Then r²SCAN relaxed it for up to about eight steps at one k-point, with the channel's inner planes held, and lined up the two sides by the potentials at their atoms. The insulator's edges are medians over 6 cells of the glass alone, which PET-MAD quenched and r²SCAN relaxed. They are from PBE0 with 1/ε∞ of exact exchange, in one snapshot of PET-MAD's zero-point and 300 K vibrations. The channel's edges are HSE06's at r²SCAN's lattice, with the valence edge raised as spin–orbit coupling raises r²SCAN's. The code is our DFT code, but for the channel's lattice and spin–orbit shift and the glass's ε∞, which are VASP's.", "check_against_measurements": {"summary": "This method failed its check, against internal photoemission from one group on 12 channels and photoemission from seven groups on silicon. Between channels, a change in the insulator's conduction edge over the channel's valence edge was 0.68 eV off (root mean square), where 0.5 was allowed and predicting no change gives 0.70. A change of insulator was 0.69 eV off for electrons, against 0.64, and 0.87 for holes, against 0.92. Without silica, both were about twice as far off as predicting no change. Against internal photoemission, the conduction edges of insulators other than silica lay 0.5 eV too low on silicon, on average, and 0.5 eV too high on germanium. Barriers for holes were 0.7 eV too high on average, and Al₂O₃'s and HfO₂'s on silicon 0.9 to 2.3 eV too high. Nine of the alloy channels weren't compared, SiGe among them. The channel's gap, which the barrier for electrons subtracts, is unchecked, as are the density, the permittivity and the bonds.", "properties": {}}, "caveats": ["The potential feels no long-range field, and it sets where the ions near the interface end up, and so the interface's dipole. Melting eight pairs again in r²SCAN moved their mean barriers by up to 0.7 eV, and the standard errors leave that out.", "A stack has a gap if r²SCAN gives it over 0.3 eV at its one k-point. The others are averaged in, and the mean is unsound if they are the majority.", "By our own rule, a cell is partly crystallised if its cations' strongest Bragg peak is over half a perfect crystal's. Glassy ones have 0.15 to 0.4 of it, and some lie between.", "The hybrid's gaps of these glasses can miss those of real films by about 2 eV either way. Silica's is 9.9 eV against a measured 8.9 (Afanas'ev and Stesmans, 2000)."], "this_stack": {"electron_barrier_ev": 1.703, "hole_barrier_ev": 1.481, "r2scan_gap_at_one_k_point_ev": 1.662}, "mean_of_all_stacks": {"electron_barrier_ev": 1.801, "hole_barrier_ev": 1.383, "percent_with_a_gap": 100.0}, "partly_crystallised": false, "strongest_bragg_peak_of_the_cations": 0.216, "mean_atom_of_the_channel_faces": {"bonds_to_insulator_anions": 2.312, "bonds_to_insulator_cations": 0.0, "bonds_along_the_face": 0.0, "share_with_under_four_bonds": 0.0}, "largest_force_left_ev_angstrom": 0.107, "quench_ps": 13.8, "structure_from_learned_potential": {"lattice_angstrom": [[11.81, 0.0, 0.0], [0.0, 11.81, 0.0], [0.0, 0.0, 37.393]], "sites_fractional": [["In", 0.9565, 0.991, 0.3933], ["In", 0.2796, 0.274, 0.3957], ["In", 0.0081, 0.5172, 0.404], ["In", 0.25, 0.7498, 0.3998], ["In", 0.5341, 0.0357, 0.3854], ["In", 0.7675, 0.2745, 0.3855], ["In", 0.5134, 0.507, 0.4183], ["In", 0.7536, 0.7371, 0.3926], ["P", 0.1295, 0.3852, 0.361], ["P", 0.3801, 0.1365, 0.3528], ["P", 0.1192, 0.8811, 0.3611], ["P", 0.3888, 0.6288, 0.3631], ["P", 0.6189, 0.3989, 0.3578], ["P", 0.8785, 0.132, 0.3498], ["P", 0.6294, 0.8722, 0.3547], ["P", 0.8879, 0.6219, 0.3556], ["In", 0.0136, 0.2615, 0.3161], ["In", 0.2494, 0.0016, 0.3173], ["In", 0.0051, 0.7543, 0.3165], ["In", 0.2579, 0.5094, 0.3196], ["In", 0.511, 0.2642, 0.3156], ["In", 0.7509, 0.0007, 0.3138], ["In", 0.4962, 0.7474, 0.3169], ["In", 0.7525, 0.5034, 0.3162], ["P", 0.125, 0.125, 0.2763], ["P", 0.375, 0.375, 0.2763], ["P", 0.125, 0.625, 0.2763], ["P", 0.375, 0.875, 0.2763], ["P", 0.625, 0.125, 0.2763], ["P", 0.875, 0.375, 0.2763], ["P", 0.625, 0.625, 0.2763], ["P", 0.875, 0.875, 0.2763], ["In", 0.0, 0.0, 0.2369], ["In", 0.25, 0.25, 0.2369], ["In", 0.0, 0.5, 0.2369], ["In", 0.25, 0.75, 0.2369], ["In", 0.5, 0.0, 0.2369], ["In", 0.75, 0.25, 0.2369], ["In", 0.5, 0.5, 0.2369], ["In", 0.75, 0.75, 0.2369], ["P", 0.125, 0.375, 0.1974], ["P", 0.375, 0.125, 0.1974], ["P", 0.125, 0.875, 0.1974], ["P", 0.375, 0.625, 0.1974], ["P", 0.625, 0.375, 0.1974], ["P", 0.875, 0.125, 0.1974], ["P", 0.625, 0.875, 0.1974], ["P", 0.875, 0.625, 0.1974], ["In", 0.0, 0.25, 0.1579], ["In", 0.25, 0.0, 0.1579], ["In", 0.0, 0.75, 0.1579], ["In", 0.25, 0.5, 0.1579], ["In", 0.5, 0.25, 0.1579], ["In", 0.75, 0.0, 0.1579], ["In", 0.5, 0.75, 0.1579], ["In", 0.75, 0.5, 0.1579], ["P", 0.125, 0.125, 0.1184], ["P", 0.375, 0.375, 0.1184], ["P", 0.125, 0.625, 0.1184], ["P", 0.375, 0.875, 0.1184], ["P", 0.625, 0.125, 0.1184], ["P", 0.875, 0.375, 0.1184], ["P", 0.625, 0.625, 0.1184], ["P", 0.875, 0.875, 0.1184], ["In", 0.9953, 0.0055, 0.0792], ["In", 0.2462, 0.2556, 0.0794], ["In", 0.0029, 0.4987, 0.079], ["In", 0.2485, 0.7527, 0.0784], ["In", 0.4989, 0.9989, 0.0787], ["In", 0.7486, 0.2519, 0.0779], ["In", 0.5012, 0.4991, 0.0773], ["In", 0.7535, 0.7442, 0.0799], ["P", 0.1362, 0.3893, 0.0384], ["P", 0.3723, 0.1304, 0.0403], ["P", 0.1218, 0.8835, 0.0396], ["P", 0.3613, 0.6173, 0.0379], ["P", 0.6391, 0.383, 0.0358], ["P", 0.8752, 0.1313, 0.036], ["P", 0.619, 0.8593, 0.041], ["P", 0.8787, 0.6213, 0.0395], ["In", 0.0072, 0.2747, 0.9995], ["In", 0.2176, 0.0361, 0.0024], ["In", 0.9951, 0.7583, 0.0017], ["In", 0.265, 0.4925, 0.9868], ["In", 0.4903, 0.2689, 0.0039], ["In", 0.7676, 0.9699, 0.0072], ["In", 0.5094, 0.7104, 0.0011], ["In", 0.7669, 0.5119, 0.9908], ["O", 0.156, 0.5405, 0.7375], ["O", 0.412, 0.2333, 0.701], ["O", 0.7426, 0.7566, 0.5616], ["O", 0.1439, 0.2718, 0.6959], ["Y", 0.0223, 0.1647, 0.724], ["O", 0.7, 0.0636, 0.5558], ["Ba", 0.0321, 0.2386, 0.463], ["Ba", 0.2304, 0.5354, 0.881], ["O", 0.2721, 0.8034, 0.7302], ["Ba", 0.7914, 0.6822, 0.7681], ["Ba", 0.728, 0.1859, 0.94], ["Y", 0.0605, 0.5944, 0.6889], ["Ba", 0.6117, 0.8874, 0.6011], ["O", 0.1966, 0.896, 0.5695], ["O", 0.3008, 0.9536, 0.9616], ["O", 0.7541, 0.5531, 0.6105], ["O", 0.2651, 0.9586, 0.663], ["O", 0.1799, 0.6011, 0.8149], ["O", 0.8628, 0.8489, 0.9795], ["O", 0.4016, 0.358, 0.425], ["O", 0.5693, 0.5869, 0.8803], ["O", 0.9189, 0.2393, 0.6285], ["O", 0.4979, 0.798, 0.9526], ["O", 0.0464, 0.5543, 0.5892], ["Ba", 0.7943, 0.6144, 0.8669], ["O", 0.4972, 0.016, 0.4392], ["O", 0.2668, 0.7558, 0.8917], ["Ba", 0.0348, 0.0981, 0.9099], ["Y", 0.4192, 0.2087, 0.759], ["Y", 0.5457, 0.0395, 0.5189], ["Ba", 0.654, 0.1385, 0.7022], ["Y", 0.5398, 0.2406, 0.4518], ["O", 0.8665, 0.7777, 0.822], ["Ba", 0.0205, 0.5179, 0.5246], ["O", 0.7002, 0.0405, 0.6449], ["O", 0.191, 0.6711, 0.5063], ["O", 0.1556, 0.6147, 0.423], ["O", 0.1573, 0.4256, 0.9468], ["O", 0.3729, 0.3807, 0.7749], ["O", 0.0174, 0.1669, 0.7853], ["O", 0.9226, 0.0725, 0.4412], ["Y", 0.1274, 0.0717, 0.8204], ["Ba", 0.4787, 0.8021, 0.8682], ["Y", 0.0014, 0.5346, 0.9423], ["Y", 0.7162, 0.7758, 0.9466], ["O", 0.3445, 0.5974, 0.946], ["Y", 0.3155, 0.0348, 0.4583], ["O", 0.6163, 0.5996, 0.9724], ["O", 0.1848, 0.3997, 0.4978], ["O", 0.1753, 0.0443, 0.7275], ["O", 0.9152, 0.4876, 0.6758], ["Ba", 0.4192, 0.1342, 0.8507], ["Y", 0.4889, 0.9897, 0.95], ["Ba", 0.2121, 0.6784, 0.6081], ["O", 0.9667, 0.1732, 0.5298], ["O", 0.406, 0.391, 0.9746], ["O", 0.4536, 0.916, 0.8092], ["O", 0.818, 0.4154, 0.5092], ["Ba", 0.2984, 0.255, 0.9299], ["Y", 0.5965, 0.9814, 0.7807], ["O", 0.2957, 0.1197, 0.794], ["O", 0.4234, 0.8971, 0.5077], ["O", 0.8293, 0.6145, 0.9471], ["O", 0.6711, 0.6273, 0.4279], ["Y", 0.7459, 0.0316, 0.4499], ["Ba", 0.3243, 0.4379, 0.7033], ["Ba", 0.579, 0.1945, 0.6091], ["Ba", 0.5256, 0.7901, 0.4581], ["Ba", 0.1035, 0.3512, 0.6279], ["O", 0.4638, 0.0178, 0.7371], ["O", 0.8375, 0.2178, 0.735], ["O", 0.5762, 0.1834, 0.7879], ["Ba", 0.0158, 0.7825, 0.4575], ["O", 0.0767, 0.7496, 0.6565], ["O", 0.9198, 0.9617, 0.5881], ["O", 0.5139, 0.176, 0.9577], ["O", 0.2616, 0.8518, 0.4466], ["O", 0.2022, 0.5269, 0.658], ["Ba", 0.5266, 0.4522, 0.8234], ["O", 0.0104, 0.5656, 0.888], ["O", 0.8786, 0.3685, 0.4189], ["O", 0.6785, 0.1671, 0.4874], ["O", 0.4245, 0.8387, 0.6223], ["O", 0.7116, 0.3256, 0.5785], ["O", 0.6145, 0.4043, 0.4528], ["Ba", 0.8001, 0.2242, 0.8039], ["Ba", 0.2728, 0.2325, 0.531], ["Ba", 0.778, 0.4127, 0.7217], ["O", 0.0043, 0.9755, 0.8559], ["O", 0.8911, 0.3794, 0.9704], ["O", 0.703, 0.8695, 0.7503], ["Ba", 0.1676, 0.404, 0.7885], ["O", 0.0141, 0.7517, 0.734], ["O", 0.717, 0.4967, 0.7962], ["Y", 0.0494, 0.0101, 0.5463], ["O", 0.4249, 0.598, 0.4577], ["Y", 0.7816, 0.4792, 0.4553], ["O", 0.7549, 0.0203, 0.8117], ["O", 0.6779, 0.9789, 0.9596], ["Y", 0.8028, 0.9062, 0.538], ["O", 0.9714, 0.8823, 0.5153], ["O", 0.4807, 0.9984, 0.895], ["O", 0.8276, 0.109, 0.8904], ["O", 0.7354, 0.8121, 0.8926], ["O", 0.6809, 0.3265, 0.6688], ["O", 0.2165, 0.1653, 0.4338], ["O", 0.2628, 0.1663, 0.6205], ["Y", 0.1616, 0.7056, 0.7662], ["Y", 0.2678, 0.1398, 0.6797], ["Y", 0.8004, 0.3893, 0.6303], ["O", 0.6572, 0.151, 0.4101], ["Y", 0.275, 0.7684, 0.9463], ["O", 0.4262, 0.1653, 0.493], ["Ba", 0.909, 0.9329, 0.7678], ["O", 0.9413, 0.5791, 0.4536], ["O", 0.105, 0.6849, 0.9647], ["O", 0.6834, 0.9211, 0.4919], ["Ba", 0.0788, 0.7691, 0.8536], ["Y", 0.8822, 0.0635, 0.6351], ["O", 0.414, 0.3886, 0.8896], ["O", 0.1988, 0.0318, 0.506], ["Y", 0.316, 0.9825, 0.6045], ["O", 0.4612, 0.0518, 0.5735], ["Ba", 0.4372, 0.8508, 0.6887], ["Ba", 0.9004, 0.7007, 0.6104], ["Y", 0.7889, 0.2329, 0.5332], ["Y", 0.4941, 0.5108, 0.927], ["Y", 0.3095, 0.9508, 0.7675], ["Ba", 0.679, 0.5383, 0.5526], ["O", 0.1942, 0.157, 0.8687], ["O", 0.1152, 0.1532, 0.9753], ["O", 0.1592, 0.8878, 0.798], ["O", 0.9737, 0.0194, 0.6867], ["Y", 0.2562, 0.546, 0.4691], ["Y", 0.8193, 0.9468, 0.8598], ["Y", 0.2533, 0.8448, 0.5149], ["Y", 0.1172, 0.8899, 0.6935], ["O", 0.8363, 0.8737, 0.4179]]}, "structure_after_r2scan": {"lattice_angstrom": [[11.81, 0.0, 0.0], [0.0, 11.81, 0.0], [0.0, 0.0, 37.393]], "sites_fractional": [["In", 0.9551, 0.9806, 0.3931], ["In", 0.2786, 0.2588, 0.3957], ["In", 0.0048, 0.5037, 0.4035], ["In", 0.2476, 0.7375, 0.4], ["In", 0.5332, 0.0284, 0.3858], ["In", 0.7664, 0.2642, 0.3862], ["In", 0.5163, 0.4911, 0.4173], ["In", 0.7536, 0.7254, 0.393], ["P", 0.1302, 0.3762, 0.3611], ["P", 0.3812, 0.1284, 0.3517], ["P", 0.1188, 0.8735, 0.3611], ["P", 0.3884, 0.6224, 0.3626], ["P", 0.6197, 0.3909, 0.3579], ["P", 0.8786, 0.1244, 0.3497], ["P", 0.6295, 0.8644, 0.3552], ["P", 0.8886, 0.6139, 0.3552], ["In", 0.0109, 0.2576, 0.3164], ["In", 0.2457, 0.9965, 0.3175], ["In", 0.0025, 0.7511, 0.3167], ["In", 0.2555, 0.5058, 0.3201], ["In", 0.5086, 0.2606, 0.3157], ["In", 0.7477, 0.9966, 0.3144], ["In", 0.4935, 0.7448, 0.317], ["In", 0.7498, 0.4999, 0.3164], ["P", 0.125, 0.125, 0.2763], ["P", 0.375, 0.375, 0.2763], ["P", 0.125, 0.625, 0.2763], ["P", 0.375, 0.875, 0.2763], ["P", 0.625, 0.125, 0.2763], ["P", 0.875, 0.375, 0.2763], ["P", 0.625, 0.625, 0.2763], ["P", 0.875, 0.875, 0.2763], ["In", 0.0, 0.0, 0.2369], ["In", 0.25, 0.25, 0.2369], ["In", 0.0, 0.5, 0.2369], ["In", 0.25, 0.75, 0.2369], ["In", 0.5, 0.0, 0.2369], ["In", 0.75, 0.25, 0.2369], ["In", 0.5, 0.5, 0.2369], ["In", 0.75, 0.75, 0.2369], ["P", 0.125, 0.375, 0.1974], ["P", 0.375, 0.125, 0.1974], ["P", 0.125, 0.875, 0.1974], ["P", 0.375, 0.625, 0.1974], ["P", 0.625, 0.375, 0.1974], ["P", 0.875, 0.125, 0.1974], ["P", 0.625, 0.875, 0.1974], ["P", 0.875, 0.625, 0.1974], ["In", 0.0, 0.25, 0.1579], ["In", 0.25, 0.0, 0.1579], ["In", 0.0, 0.75, 0.1579], ["In", 0.25, 0.5, 0.1579], ["In", 0.5, 0.25, 0.1579], ["In", 0.75, 0.0, 0.1579], ["In", 0.5, 0.75, 0.1579], ["In", 0.75, 0.5, 0.1579], ["P", 0.125, 0.125, 0.1184], ["P", 0.375, 0.375, 0.1184], ["P", 0.125, 0.625, 0.1184], ["P", 0.375, 0.875, 0.1184], ["P", 0.625, 0.125, 0.1184], ["P", 0.875, 0.375, 0.1184], ["P", 0.625, 0.625, 0.1184], ["P", 0.875, 0.875, 0.1184], ["In", 0.9944, 0.0056, 0.0788], ["In", 0.2462, 0.2543, 0.079], ["In", 0.0026, 0.498, 0.0785], ["In", 0.2487, 0.7524, 0.0782], ["In", 0.498, 0.9988, 0.0783], ["In", 0.7492, 0.251, 0.0774], ["In", 0.5011, 0.4986, 0.077], ["In", 0.7531, 0.7445, 0.0792], ["P", 0.1336, 0.3853, 0.0375], ["P", 0.3668, 0.1261, 0.0392], ["P", 0.1193, 0.8816, 0.0392], ["P", 0.359, 0.6149, 0.0375], ["P", 0.6374, 0.3814, 0.0352], ["P", 0.8733, 0.1282, 0.035], ["P", 0.6166, 0.8578, 0.04], ["P", 0.8763, 0.6185, 0.0385], ["In", 0.0039, 0.2706, 0.998], ["In", 0.2105, 0.0322, 0.0001], ["In", 0.9925, 0.7567, 0.001], ["In", 0.2624, 0.4887, 0.9866], ["In", 0.4887, 0.2641, 0.0037], ["In", 0.7645, 0.9673, 0.0051], ["In", 0.5069, 0.7078, 0.0001], ["In", 0.7643, 0.5079, 0.9898], ["O", 0.1432, 0.5138, 0.7402], ["O", 0.4086, 0.2081, 0.701], ["O", 0.7386, 0.741, 0.5609], ["O", 0.1452, 0.2479, 0.6953], ["Y", 0.0253, 0.143, 0.7245], ["O", 0.7, 0.0461, 0.556], ["Ba", 0.034, 0.2204, 0.4654], ["Ba", 0.2293, 0.5265, 0.8821], ["O", 0.2608, 0.775, 0.7298], ["Ba", 0.7898, 0.6631, 0.769], ["Ba", 0.7168, 0.1774, 0.9355], ["Y", 0.0554, 0.5728, 0.6907], ["Ba", 0.6125, 0.8654, 0.6032], ["O", 0.1965, 0.8743, 0.5687], ["O", 0.2969, 0.9511, 0.9597], ["O", 0.7604, 0.5352, 0.6108], ["O", 0.2617, 0.9322, 0.6625], ["O", 0.1774, 0.5821, 0.8166], ["O", 0.8588, 0.8442, 0.978], ["O", 0.4015, 0.3429, 0.4246], ["O", 0.562, 0.5792, 0.8803], ["O", 0.9153, 0.2196, 0.6261], ["O", 0.4937, 0.7949, 0.9514], ["O", 0.0537, 0.5357, 0.5893], ["Ba", 0.7906, 0.604, 0.8683], ["O", 0.4938, 0.0099, 0.4391], ["O", 0.2652, 0.7499, 0.8914], ["Ba", 0.0195, 0.1201, 0.9046], ["Y", 0.4145, 0.175, 0.7588], ["Y", 0.5451, 0.0219, 0.52], ["Ba", 0.6558, 0.1157, 0.7037], ["Y", 0.5371, 0.224, 0.4532], ["O", 0.8658, 0.7655, 0.823], ["Ba", 0.0264, 0.5029, 0.5251], ["O", 0.7024, 0.0218, 0.6447], ["O", 0.1937, 0.6523, 0.5041], ["O", 0.1557, 0.5995, 0.4217], ["O", 0.154, 0.4212, 0.9467], ["O", 0.3657, 0.3453, 0.7783], ["O", 0.0243, 0.1527, 0.7855], ["O", 0.9213, 0.0606, 0.4409], ["Y", 0.129, 0.0538, 0.8202], ["Ba", 0.4763, 0.795, 0.8688], ["Y", 0.9983, 0.5305, 0.9424], ["Y", 0.7117, 0.7691, 0.9462], ["O", 0.3419, 0.5922, 0.9456], ["Y", 0.3131, 0.0204, 0.4598], ["O", 0.612, 0.5959, 0.9712], ["O", 0.1883, 0.381, 0.4981], ["O", 0.1759, 0.022, 0.7278], ["O", 0.9176, 0.4593, 0.6754], ["Ba", 0.4108, 0.1519, 0.8523], ["Y", 0.4839, 0.9862, 0.948], ["Ba", 0.2163, 0.6596, 0.6117], ["O", 0.9595, 0.1468, 0.5295], ["O", 0.4029, 0.3852, 0.9742], ["O", 0.4558, 0.8545, 0.8025], ["O", 0.8195, 0.3979, 0.5102], ["Ba", 0.2923, 0.2468, 0.9324], ["Y", 0.5919, 0.9479, 0.7784], ["O", 0.3034, 0.0816, 0.7972], ["O", 0.4198, 0.8839, 0.506], ["O", 0.8236, 0.6078, 0.945], ["O", 0.672, 0.614, 0.4278], ["Y", 0.7458, 0.0198, 0.4503], ["Ba", 0.3137, 0.411, 0.7071], ["Ba", 0.5786, 0.1742, 0.6111], ["Ba", 0.5245, 0.7763, 0.4571], ["Ba", 0.1, 0.3336, 0.6295], ["O", 0.4552, 0.9872, 0.7363], ["O", 0.8396, 0.1891, 0.7351], ["O", 0.5766, 0.1483, 0.783], ["Ba", 0.0137, 0.767, 0.457], ["O", 0.0722, 0.7271, 0.6574], ["O", 0.9181, 0.9394, 0.5882], ["O", 0.5099, 0.1718, 0.9568], ["O", 0.2574, 0.8394, 0.4466], ["O", 0.2007, 0.5072, 0.6607], ["Ba", 0.5149, 0.4591, 0.822], ["O", 0.006, 0.5544, 0.8878], ["O", 0.8781, 0.3557, 0.4192], ["O", 0.6765, 0.1527, 0.488], ["O", 0.4208, 0.81, 0.6216], ["O", 0.7059, 0.3083, 0.5794], ["O", 0.6167, 0.3868, 0.4513], ["Ba", 0.7898, 0.1959, 0.8058], ["Ba", 0.2721, 0.2116, 0.5345], ["Ba", 0.7823, 0.3871, 0.7237], ["O", 0.003, 0.9686, 0.8578], ["O", 0.8893, 0.3759, 0.9685], ["O", 0.7021, 0.8449, 0.7466], ["Ba", 0.1599, 0.3785, 0.7931], ["O", 0.0058, 0.7265, 0.7343], ["O", 0.7068, 0.48, 0.7943], ["Y", 0.0484, 0.9887, 0.5468], ["O", 0.424, 0.5838, 0.4553], ["Y", 0.7825, 0.4638, 0.4568], ["O", 0.7508, 0.991, 0.8092], ["O", 0.6755, 0.976, 0.957], ["Y", 0.8014, 0.8905, 0.538], ["O", 0.9703, 0.8622, 0.5153], ["O", 0.4736, 0.0018, 0.893], ["O", 0.8108, 0.1128, 0.8809], ["O", 0.7309, 0.8031, 0.892], ["O", 0.6833, 0.3054, 0.6704], ["O", 0.2161, 0.1483, 0.4332], ["O", 0.2609, 0.1409, 0.6195], ["Y", 0.1514, 0.6808, 0.7675], ["Y", 0.2657, 0.1144, 0.6793], ["Y", 0.8003, 0.3702, 0.6314], ["O", 0.657, 0.1401, 0.4105], ["Y", 0.2721, 0.7643, 0.9459], ["O", 0.4247, 0.1499, 0.4951], ["Ba", 0.9066, 0.9138, 0.7659], ["O", 0.9407, 0.5642, 0.4529], ["O", 0.1006, 0.6845, 0.9629], ["O", 0.6826, 0.9064, 0.4913], ["Ba", 0.0754, 0.759, 0.8551], ["Y", 0.8834, 0.0442, 0.635], ["O", 0.4115, 0.3771, 0.8894], ["O", 0.1949, 0.0159, 0.5065], ["Y", 0.3159, 0.9579, 0.6045], ["O", 0.4627, 0.0272, 0.5746], ["Ba", 0.4291, 0.8195, 0.6891], ["Ba", 0.9067, 0.685, 0.6091], ["Y", 0.7863, 0.2145, 0.5348], ["Y", 0.4902, 0.5022, 0.9275], ["Y", 0.3083, 0.9158, 0.7689], ["Ba", 0.6802, 0.5199, 0.5541], ["O", 0.1869, 0.1625, 0.8654], ["O", 0.1085, 0.1485, 0.9717], ["O", 0.1487, 0.8654, 0.7973], ["O", 0.9761, 0.0004, 0.6862], ["Y", 0.257, 0.5261, 0.4672], ["Y", 0.8178, 0.932, 0.8584], ["Y", 0.252, 0.8258, 0.5141], ["Y", 0.115, 0.8668, 0.6942], ["O", 0.8367, 0.8624, 0.4175]]}, "definitions": "The barrier for holes is the channel's valence edge less the insulator's, and that for electrons is the insulator's conduction edge less the channel's. By our own rule, the glass's valence edge passes over one filled level for every 20 anions, which in oxides usually puts it 0.2 to 0.7 eV under the highest, and with nitrogen can put it further. Its conduction edge passes over up to as many empty levels that are spread over fewer than ten atoms.", "run_times": ["r²SCAN and HSE06 on the channel's crystal in our DFT code (8 atoms): 28 s on 16 vCPUs (AMD EPYC).", "melt, quench and vibrations of the glass with PET-MAD, 6 runs (90 atoms): 1,698 to 1,797 s each on 4 vCPUs (AMD EPYC).", "r²SCAN relaxation of the glass in our DFT code, 6 runs (90 atoms): 256 to 792 s each on 16 vCPUs (AMD EPYC, Intel Xeon).", "levels of the glass in our DFT code, once with HSE06 and twice with dielectric-dependent PBE0, 6 runs (90 atoms): 210 to 489 s each on 16 vCPUs (AMD EPYC).", "melt and quench of the insulator on the channel with PET-MAD, 10 runs (226 atoms): 480 to 1,167 s each on 16 vCPUs (AMD EPYC, Intel Xeon).", "r²SCAN relaxation of the stack in our DFT code, 10 runs (226 atoms): 223 to 738 s each on 16 vCPUs (AMD EPYC, Intel Xeon)."]}